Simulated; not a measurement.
{"formula": "PdAuF6", "space_group": "P-1", "property": "phonon spectrum", "method": {"name": "harmonic phonons by finite displacements in r²SCAN+rVV10", "program": "The DFT code for the forces and phonopy 4.13 for the interpolation, with our own scripts for the force constants and sums", "known_error": "In our tests of r²SCAN on magnetic insulators, mostly with a U, the highest optical frequency at Γ, without any longitudinal shift, was typically 1% from the measured one and at worst 35% (17 crystals), and the entropy, which lacks the spins' part, up to 22% too low (4)."}, "notes": ["The force constants are from frozen waves at 8 distinct wavevectors, on a superlattice that is at least 9 Å across.", "The LO–TO splitting is from Born charges and ε∞ found by perturbation theory with PBEsol+U, on the crystal as relaxed in PBEsol+U, with a U of 2.5 eV on Au, so the longitudinal modes and the highest frequency are less sure than the rest.", "The optical frequencies at Γ are without the shift of the longitudinal modes.", "The sums over the modes are given whether or not the crystal survives to each temperature, and leave out anharmonicity, thermal expansion and the spins' part.", "An instability between the calculated wavevectors could be missed, as could a weak one to a uniform strain.", "The Debye temperature is that of a Debye spectrum with the same mean frequency, and can lie far from the usual one, which rests on the sound waves.", "The dispersion's lines are in the reciprocal axes of the conventional cell, and run from Γ up to the wave that doubles the primitive cell. A point with * is interpolated, which is least sure for the lowest branches, and can make a real mode imaginary. At ζ = 0 the longitudinal modes have their shift for that direction. On a superlattice under 10 Å across, a low mode with * can be off by half or more, as one was in our test of HfVGe. Here the interpolation may well make the lowest modes too soft.", "Wavevectors q are in the reciprocal axes of the conventional cell.", "The values leave out spin–orbit coupling.", "The remaining notes are on the crystal's structure and ground state.", "Without a U, the gap in r²SCAN+rVV10 of a compound with moments on an open d shell can be several times too narrow.", "With spin–orbit coupling a gap in r²SCAN+rVV10 is usually too narrow, so it needn't be nearer the real one than the gap without.", "r²SCAN+rVV10 can choose the wrong magnetic order, or give one to a crystal that really has none."], "caution": "Some of these results are doubtful; see the notes after them.", "values": {"has_imaginary_modes": false, "highest_frequency_cm-1": 627, "optical_frequencies_at_gamma_cm-1": [98, 101, 123, 148, 155, 180, 209, 214, 221, 266, 271, 275, 288, 374, 384, 458, 485, 529, 543, 554, 589], "highest_longitudinal_frequency_at_gamma_cm-1": 627, "frequencies_at_zone_boundary_cm-1": {"q = (1/2, 1/2, 0)": [30, 38, 79, 86, 106, 109, 146, 151, 161, 211, 218, 225, 268, 269, 277, 288, 367, 391, 458, 484, 527, 547, 556, 608], "q = (0, 0, 1/2)": [50, 61, 69, 79, 101, 126, 128, 138, 188, 204, 212, 224, 263, 266, 315, 325, 341, 346, 502, 507, 523, 533, 548, 612], "q = (1/2, 0, 0)": [52, 63, 67, 78, 97, 105, 129, 141, 198, 204, 208, 234, 245, 269, 316, 323, 339, 349, 504, 513, 519, 534, 554, 611], "q = (1/2, 0, 1/2)": [57, 66, 69, 71, 103, 107, 147, 153, 155, 181, 228, 240, 256, 269, 282, 283, 376, 392, 459, 492, 532, 546, 559, 595], "q = (0, 1/2, 1/2)": [60, 68, 79, 90, 112, 114, 133, 141, 161, 194, 225, 236, 251, 260, 273, 299, 380, 392, 461, 495, 524, 550, 557, 599], "q = (1/2, 1/2, 1/2)": [61, 67, 81, 91, 100, 119, 126, 138, 165, 200, 220, 225, 252, 273, 315, 321, 338, 351, 503, 514, 521, 538, 552, 597], "q = (0, 1/2, 0)": [64, 80, 81, 84, 93, 114, 130, 163, 178, 205, 211, 223, 244, 258, 317, 320, 347, 348, 504, 513, 520, 538, 557, 594]}, "dispersion_cm-1": {"(ζ, 0, 0)": {"ζ = 0": [0, 0, 0, 98, 101, 123, 153, 160, 180, 209, 214, 221, 266, 271, 275, 288, 374, 385, 458, 485, 529, 544, 571, 612], "ζ = 1/8*": [15, 23, 33, 95, 102, 114, 151, 159, 183, 205, 215, 225, 263, 266, 283, 293, 370, 380, 464, 488, 530, 543, 569, 611], "ζ = 1/4*": [31, 45, 60, 85, 98, 109, 138, 158, 189, 202, 215, 230, 254, 266, 295, 305, 359, 369, 479, 496, 530, 540, 564, 611], "ζ = 3/8*": [46, 60, 72, 77, 90, 110, 130, 148, 196, 201, 212, 234, 247, 268, 307, 317, 346, 357, 495, 506, 526, 536, 557, 611], "ζ = 1/2": [52, 63, 67, 78, 97, 105, 129, 141, 198, 204, 208, 234, 245, 269, 316, 323, 339, 349, 504, 513, 519, 534, 554, 611]}, "(0, ζ, 0)": {"ζ = 0": [0, 0, 0, 98, 110, 123, 150, 157, 180, 209, 214, 221, 266, 271, 276, 288, 374, 384, 458, 485, 529, 547, 578, 600], "ζ = 1/8*": [17, 21, 32, 99, 112, 123, 148, 153, 182, 205, 216, 222, 261, 266, 285, 292, 371, 380, 466, 487, 530, 545, 576, 598], "ζ = 1/4*": [37, 41, 58, 99, 114, 119, 137, 154, 181, 202, 215, 223, 252, 263, 296, 303, 361, 370, 483, 494, 533, 540, 569, 596], "ζ = 3/8*": [56, 60, 74, 95, 106, 115, 130, 160, 179, 203, 213, 223, 246, 260, 308, 315, 351, 358, 498, 504, 529, 536, 561, 594], "ζ = 1/2": [64, 80, 81, 84, 93, 114, 130, 163, 178, 205, 211, 223, 244, 258, 317, 320, 347, 348, 504, 513, 520, 538, 557, 594]}, "(0, 0, ζ)": {"ζ = 0": [0, 0, 0, 98, 101, 123, 149, 163, 180, 209, 214, 221, 266, 271, 275, 288, 374, 384, 458, 485, 529, 547, 566, 615], "ζ = 1/8*": [13, 17, 30, 95, 104, 118, 147, 159, 183, 209, 214, 220, 265, 273, 276, 293, 370, 381, 464, 486, 530, 545, 565, 614], "ζ = 1/4*": [27, 35, 58, 87, 106, 114, 144, 151, 186, 210, 211, 221, 265, 269, 287, 305, 360, 371, 479, 492, 531, 538, 561, 613], "ζ = 3/8*": [41, 52, 73, 82, 96, 121, 137, 140, 187, 206, 212, 223, 264, 267, 303, 320, 346, 358, 494, 501, 528, 532, 554, 613], "ζ = 1/2": [50, 61, 69, 79, 101, 126, 128, 138, 188, 204, 212, 224, 263, 266, 315, 325, 341, 346, 502, 507, 523, 533, 548, 612]}}, "density_of_states": {"bin_width_cm-1": 40, "percent_of_modes": [2, 10, 11, 10, 5, 11, 10, 6, 4, 5, 0, 3, 6, 11, 4, 2]}, "mean_frequency_cm-1": 277, "mean_frequency_by_element_cm-1": {"Pd": 267, "Au": 110, "F": 306}, "debye_temperature_of_the_mean_frequency_K": 531, "widest_gap_cm-1": 65, "branch_groups": [{"branches": 18, "range_cm-1": [0, 392], "kinetic_energy_percent": {"F": 71, "Au": 17, "Pd": 12}}, {"branches": 6, "range_cm-1": [457, 627], "kinetic_energy_percent": {"F": 86, "Pd": 14}}], "zero_point_energy_meV_per_atom": 51.5, "vibrational_free_energy_meV_per_atom": {"50 K": 51, "100 K": 48, "200 K": 34, "298 K": 11, "600 K": -98, "1000 K": -300}, "vibrational_entropy_J_per_K_mol_atoms": {"50 K": 3.1, "100 K": 8.6, "200 K": 18.5, "298 K": 26.3, "600 K": 42.0, "1000 K": 54.4}, "isochoric_heat_capacity_J_per_K_mol_atoms": {"50 K": 5.2, "100 K": 10.9, "200 K": 17.7, "298 K": 20.9, "600 K": 23.7, "1000 K": 24.5}, "isochoric_specific_heat_at_298_K_J_per_g_K": 0.4, "mean_on_site_force_constant_N_per_m": {"Pd": 698, "Au": 233, "F": 135}, "rms_displacement_along_one_axis_at_298_K_Å": null, "rms_displacement_along_one_axis_at_0_K_Å": null, "rms_displacement_by_axis_at_298_K_Å": null}, "structure": {"cell": {"a": 5.068, "b": 4.822, "c": 5.345, "alpha": 72.21, "beta": 70.51, "gamma": 60.14}, "sites": [["Pd", "1a", 0, 0, 0], ["Au", "1h", 0.5, 0.5, 0.5], ["F", "2i", 0.06, 0.7408, 0.7531], ["F", "2i", 0.2462, 0.6061, 0.2179], ["F", "2i", 0.365, 0.0435, 0.7759]], "relaxed_in": "r²SCAN+rVV10", "starting_structure": "a calculated one from the Alexandria database"}, "ground_state": {"method": "r²SCAN+rVV10", "program": "dft", "energy_above_hull_meV_per_atom": 49, "magnetic_order": "antiferromagnetic"}, "notes_on_the_results": {"notes": ["No mode is imaginary at the wavevectors that were calculated. Between them the interpolation dips to 16i cm⁻¹ in a few modes, which is probably its own error. Calculated directly at q = (1/6, 0, 1/6), where it gave 16i, the lowest mode is 14 cm⁻¹.", "The zone's boundary is listed only where a wave doubles the cell. The softest mode there has 51% of its kinetic energy on Au, 25% on Pd and 24% on F.", "The displacements are unsettled and may be far off, and the sums at 50 to 200 K are less sure than the rest, since they rest on the longest waves, which the interpolation makes too soft.", "The forces are those of its calculated antiferromagnetic order at 0 K.", "The remaining notes are on the crystal's structure and ground state.", "Started from a learned potential's guess instead, DFT relaxes the crystal into another form, with space group P-1 and 13.28 Å³ per atom, which is 7 meV per atom lower, and which the energy above the hull doesn't count."]}, "run_times": {"this_property": ["r²SCAN+rVV10 single point, 137 runs (spin-polarised): from 18 s (16 atoms, 320 k-points) to 9.7 min (96 atoms, 50 k-points) on 16 vCPUs, summing to 4.0 h.", "PBEsol+U single point, 4 runs (16 atoms, spin-polarised): from 10 s (24 k-points, light settings) to 24 s (60 k-points) on 4 vCPUs (Intel Xeon), summing to 75 s.", "PBEsol+U single point (16 atoms, 192 k-points, spin-polarised): 14 s on 16 vCPUs (Intel Xeon).", "PBEsol+U search for the lowest filling of the orbitals, 2 runs (16 atoms, 12 k-points, spin-polarised, light settings): 8 to 10 s each on 4 vCPUs (Intel Xeon).", "PBEsol+U relaxation, 2 runs (16 atoms, spin-polarised): 21 s (90 k-points, 9 steps) and 24 s (192 k-points, 2 steps) on 16 vCPUs (Intel Xeon).", "PBEsol+U single point with band energies, 3 runs (16 atoms, 192 k-points, spin-polarised): from 26 s (bands at 60 k-points) to 43 s (bands at 306 k-points) on 16 vCPUs (Intel Xeon), summing to 95 s.", "PBEsol+U DFPT permittivity and Born charges with their ground state (16 atoms, 192 k-points, further k-points of its own for the field's response, spin-polarised): 3.5 min on 16 vCPUs (Intel Xeon).", "phonopy, phonon spectrum and thermal properties from given force constants (8 atoms): 5 s on 4 vCPUs (AMD EPYC).", "phonopy, phonon density of states from given force constants (8 atoms): 3 s on 4 vCPUs (AMD EPYC).", "phonopy, phonon dispersion from given force constants (8 atoms): 2 s on 4 vCPUs (AMD EPYC).", "Together these used 66 vCPU-hours."]}}